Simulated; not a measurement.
{"formula": "La5Ge2C2", "space_group": "Pbam", "property": "magnetic ground state among collinear orders", "method": {"name": "r²SCAN", "program": "dft", "known_error": "On metals with no moment on V to Ni or in an f shell in our tests, it told rightly whether a magnet has a net moment or is an antiferromagnet in 4 of 7, gave moments to 7 of 18 that have no magnetic order, and made weak magnets' moments several times too large. Its competing phases and elements may have used one too. Put on one zero, their energies agreed within 0.13 meV per atom in nine of ten, but about one magnetic run in fifty ended in another state."}, "notes": ["The moments are spins alone, and a site's is that within a sphere whose radius is about 0.4 of its atom's shortest bond.", "A label such as La1 counts that element's sites, in the structure's order.", "r²SCAN can give a metal moments that are too large, or that the real one lacks, and can choose the wrong order."], "caution": "Some of these results are doubtful; see the notes after them.", "structure": {"cell": {"a": 8.242, "b": 12.995, "c": 4.321}, "sites": [["La", "2a", 0, 0, 0], ["La", "4g", 0.1768, 0.289, 0], ["La", "4h", 0.1648, 0.5623, 0.5], ["Ge", "4h", 0.0417, 0.8281, 0.5], ["C", "4g", 0.0422, 0.4542, 0]], "relaxed_in": "r²SCAN", "starting_structure": "a measured one from the Crystallography Open Database"}, "values": {"magnetic_order": "antiferromagnetic", "kind_of_order_is_decided_in_this_method": true, "net_moment_μB_per_formula_unit": 0.0, "site_moments_μB": {"La1": [0.15, -0.15], "La3": [0.06, -0.06]}, "list_of_orders": [{"order": "the ground state's order (spins opposed in none of the La1–La1 pairs at 4.32 Å and all at 7.69 Å)", "energy_meV_per_magnetic_atom": -6.4}, {"order": "spins opposed in none of the La1–La1 pairs at 4.32 Å and half at 7.69 Å", "energy_meV_per_magnetic_atom": -5.4}, {"order": "spins opposed in all of the La1–La1 pairs at 4.32 Å and all at 7.69 Å", "energy_meV_per_magnetic_atom": -4.2}, {"order": "spins opposed in all of the La1–La1 pairs at 4.32 Å and half at 7.69 Å", "energy_meV_per_magnetic_atom": -2.9}, {"order": "parallel spins", "energy_meV_per_magnetic_atom": 0}]}, "ground_state": {"method": "r²SCAN", "program": "dft", "energy_above_hull_meV_per_atom": 0}, "notes_on_the_results": {"notes": ["By their coarse meshes of k-points, the list's energies can be several meV off.", "Its volume ends 6% smaller and its cell's a ends 7% shorter than in the measured structure from which it began, which is beyond the usual error.", "Spins are parallel out to 4.32 Å, and opposed in all of the La1–La1 pairs at 7.69 Å and in none at 8.24 Å. The spins form alternating (010) layers, 6.5 Å apart.", "This is the lowest state found from 12 collinear starts. The list's distances and energies, per magnetic atom, are from rougher runs with fewer k-points, on the structure relaxed from parallel spins. With the full k-points, and relaxed only where that promised a gain, this state lies 8.2 meV per magnetic atom below parallel spins. Relaxing this order promised next to no gain, so its structure is the one to which the parallel start relaxed. The list leaves out further states, from −0.4 up. The atoms that count as magnetic here are 1/5 of the La."]}}